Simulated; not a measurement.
{"series": "Core levels after adsorption of HfBr4 on hydroxylated amorphous oxides", "what_changes": "the oxide", "about": "These values are gathered from the members' own records, and the series may have further members that aren't given here. A pair of members is compared in the methods that have both. The methods disagree on it if two put it in opposite orders, each by more than any stated margin, and it's otherwise too close to tell if one is within that margin. Signs are counted likewise. A percentage is null where the mean size is within the margin. Agreement between methods doesn't show that they're right.", "quantities": [{"quantity": "Hf 4f7/2 binding energy from the clean face's vacuum level, in eV", "methods_and_checks": ["Plane-wave PAW DFT in VASP 6.6.1, as the difference of total energies with and without a core hole, corrected on a surface for the hole's periodic images. Each functional takes the same structure, which r²SCAN+rVV10 in our DFT code relaxed, mostly from a learned potential's proposal. Each element's binding energies are tied to one measured line, so the functionals' agreement on their size shows little, and it's their changes between members that test them. The runs have a frozen core, and on our test molecules r²SCAN's 2p shifts of Al, Si, P and S were on average 6 to 7% larger than all-electron PySCF's, by up to 0.6 eV, and some metals' were off by as large a share or more. A small shift whose initial- and final-state parts nearly cancel can be off by a larger one. A member with unlike atoms of an element gives the sort that its note names. Unless the quantity names an element, that atom can be of another element from one member to the next, as the one that binds comes first. Outside metals each face has its own zero, its vacuum level, so a change of binding energy between faces includes that of their potentials, and spectra wouldn't show it as it stands. Members can differ in their site and coverage, and their own records have the known errors."], "members": [{"member": "amorphous Al₂O₃ with 7.2 OH per nm²", "note": "4f7/2 of Hf in HfBr4, bonded to 4 Br, and to 3 O of the surface; its sort is unchecked against measurements", "r²SCAN": 22.11, "HSE06": 22.13, "PBEsol": 21.67}, {"member": "amorphous SiO₂ with 4.1 OH per nm²", "note": "4f7/2 of Hf in HfBr4, bonded to 4 Br, and to 2 O of the surface; its sort is unchecked against measurements", "r²SCAN": 22.9, "HSE06": 22.92, "PBEsol": 22.44}, {"member": "amorphous HfO₂ with 6.7 OH per nm²", "note": "4f7/2 of Hf in HfBr4, bonded to 4 Br, and to 2 O of the surface; its sort is unchecked against measurements", "r²SCAN": 21.62, "HSE06": 21.66, "PBEsol": 21.17}], "agreement": {"margin": 0.1, "all methods": {"on_each_member's_sign": {"agree": 3, "disagree": 0}, "on_each_pair's_order": {"agree": 3, "disagree": 0}}, "HSE06 against r²SCAN": {"on_each_member's_sign": {"agree": 3, "disagree": 0}, "on_each_pair's_order": {"agree": 3, "disagree": 0}, "mean_difference": 0.0267, "mean_absolute_difference_as_percent_of_the_mean_size": 0.1, "mean_absolute_difference_in_changes_between_members_as_percent_of_their_mean_size": 1.6}, "PBEsol against r²SCAN": {"on_each_member's_sign": {"agree": 3, "disagree": 0}, "on_each_pair's_order": {"agree": 3, "disagree": 0}, "mean_difference": -0.45, "mean_absolute_difference_as_percent_of_the_mean_size": 2.0, "mean_absolute_difference_in_changes_between_members_as_percent_of_their_mean_size": 1.6}}}, {"quantity": "shift from free HfBr4's Hf bonded to 4 Br, in eV", "methods_and_checks": ["Plane-wave PAW DFT in VASP 6.6.1, as the difference of total energies with and without a core hole, corrected on a surface for the hole's periodic images. Each functional takes the same structure, which r²SCAN+rVV10 in our DFT code relaxed, mostly from a learned potential's proposal. Each element's binding energies are tied to one measured line, so the functionals' agreement on their size shows little, and it's their changes between members that test them. The runs have a frozen core, and on our test molecules r²SCAN's 2p shifts of Al, Si, P and S were on average 6 to 7% larger than all-electron PySCF's, by up to 0.6 eV, and some metals' were off by as large a share or more. A small shift whose initial- and final-state parts nearly cancel can be off by a larger one. A member with unlike atoms of an element gives the sort that its note names. Unless the quantity names an element, that atom can be of another element from one member to the next, as the one that binds comes first. Outside metals each face has its own zero, its vacuum level, so a change of binding energy between faces includes that of their potentials, and spectra wouldn't show it as it stands. Members can differ in their site and coverage, and their own records have the known errors."], "members": [{"member": "amorphous Al₂O₃ with 7.2 OH per nm²", "note": "4f7/2 of Hf in HfBr4, bonded to 4 Br, and to 3 O of the surface; counted from free HfBr4's Hf bonded to 4 Br; its sort is unchecked against measurements", "r²SCAN": -1.77, "HSE06": -1.75, "PBEsol": -1.82}, {"member": "amorphous SiO₂ with 4.1 OH per nm²", "note": "4f7/2 of Hf in HfBr4, bonded to 4 Br, and to 2 O of the surface; counted from free HfBr4's Hf bonded to 4 Br; its sort is unchecked against measurements", "r²SCAN": -0.98, "HSE06": -0.96, "PBEsol": -1.05}, {"member": "amorphous HfO₂ with 6.7 OH per nm²", "note": "4f7/2 of Hf in HfBr4, bonded to 4 Br, and to 2 O of the surface; counted from free HfBr4's Hf bonded to 4 Br; its sort is unchecked against measurements", "r²SCAN": -2.26, "HSE06": -2.22, "PBEsol": -2.33}], "agreement": {"margin": 0.1, "all methods": {"on_each_member's_sign": {"agree": 3, "disagree": 0}, "on_each_pair's_order": {"agree": 3, "disagree": 0}}, "HSE06 against r²SCAN": {"on_each_member's_sign": {"agree": 3, "disagree": 0}, "on_each_pair's_order": {"agree": 3, "disagree": 0}, "mean_difference": 0.0267, "mean_absolute_difference_as_percent_of_the_mean_size": 1.6, "mean_absolute_difference_in_changes_between_members_as_percent_of_their_mean_size": 1.6}, "PBEsol against r²SCAN": {"on_each_member's_sign": {"agree": 3, "disagree": 0}, "on_each_pair's_order": {"agree": 3, "disagree": 0}, "mean_difference": -0.0633, "mean_absolute_difference_as_percent_of_the_mean_size": 3.8, "mean_absolute_difference_in_changes_between_members_as_percent_of_their_mean_size": 1.6}}}, {"quantity": "Br 3d5/2 binding energy from the clean face's vacuum level, in eV", "methods_and_checks": ["Plane-wave PAW DFT in VASP 6.6.1, as the difference of total energies with and without a core hole, corrected on a surface for the hole's periodic images. Each functional takes the same structure, which r²SCAN+rVV10 in our DFT code relaxed, mostly from a learned potential's proposal. Each element's binding energies are tied to one measured line, so the functionals' agreement on their size shows little, and it's their changes between members that test them. The runs have a frozen core, and on our test molecules r²SCAN's 2p shifts of Al, Si, P and S were on average 6 to 7% larger than all-electron PySCF's, by up to 0.6 eV, and some metals' were off by as large a share or more. A small shift whose initial- and final-state parts nearly cancel can be off by a larger one. A member with unlike atoms of an element gives the sort that its note names. Unless the quantity names an element, that atom can be of another element from one member to the next, as the one that binds comes first. Outside metals each face has its own zero, its vacuum level, so a change of binding energy between faces includes that of their potentials, and spectra wouldn't show it as it stands. Members can differ in their site and coverage, and their own records have the known errors."], "members": [{"member": "amorphous Al₂O₃ with 7.2 OH per nm²", "note": "3d5/2 of Br in HfBr4, bonded to Hf, and to Al of the surface; its sort is unchecked against measurements", "r²SCAN": 73.81, "HSE06": 73.83, "PBEsol": 73.83}, {"member": "amorphous SiO₂ with 4.1 OH per nm²", "note": "3d5/2 of Br in HfBr4, bonded to Hf; its sort is unchecked against measurements", "r²SCAN": 74.45, "HSE06": 74.46, "PBEsol": 74.45}, {"member": "amorphous HfO₂ with 6.7 OH per nm²", "note": "3d5/2 of Br in HfBr4, bonded to Hf, and to Hf of the surface; its sort is unchecked against measurements", "r²SCAN": 73.31, "HSE06": 73.36, "PBEsol": 73.31}], "agreement": {"margin": 0.1, "all methods": {"on_each_member's_sign": {"agree": 3, "disagree": 0}, "on_each_pair's_order": {"agree": 3, "disagree": 0}}, "HSE06 against r²SCAN": {"on_each_member's_sign": {"agree": 3, "disagree": 0}, "on_each_pair's_order": {"agree": 3, "disagree": 0}, "mean_difference": 0.0267, "mean_absolute_difference_as_percent_of_the_mean_size": 0.0, "mean_absolute_difference_in_changes_between_members_as_percent_of_their_mean_size": 3.5}, "PBEsol against r²SCAN": {"on_each_member's_sign": {"agree": 3, "disagree": 0}, "on_each_pair's_order": {"agree": 3, "disagree": 0}, "mean_difference": 0.00667, "mean_absolute_difference_as_percent_of_the_mean_size": 0.0, "mean_absolute_difference_in_changes_between_members_as_percent_of_their_mean_size": 1.8}}}, {"quantity": "shift from free HfBr4's Br bonded to Hf, in eV", "methods_and_checks": ["Plane-wave PAW DFT in VASP 6.6.1, as the difference of total energies with and without a core hole, corrected on a surface for the hole's periodic images. Each functional takes the same structure, which r²SCAN+rVV10 in our DFT code relaxed, mostly from a learned potential's proposal. Each element's binding energies are tied to one measured line, so the functionals' agreement on their size shows little, and it's their changes between members that test them. The runs have a frozen core, and on our test molecules r²SCAN's 2p shifts of Al, Si, P and S were on average 6 to 7% larger than all-electron PySCF's, by up to 0.6 eV, and some metals' were off by as large a share or more. A small shift whose initial- and final-state parts nearly cancel can be off by a larger one. A member with unlike atoms of an element gives the sort that its note names. Unless the quantity names an element, that atom can be of another element from one member to the next, as the one that binds comes first. Outside metals each face has its own zero, its vacuum level, so a change of binding energy between faces includes that of their potentials, and spectra wouldn't show it as it stands. Members can differ in their site and coverage, and their own records have the known errors."], "members": [{"member": "amorphous Al₂O₃ with 7.2 OH per nm²", "note": "3d5/2 of Br in HfBr4, bonded to Hf, and to Al of the surface; counted from free HfBr4's Br bonded to Hf; its sort is unchecked against measurements", "r²SCAN": -2.37, "HSE06": -2.37, "PBEsol": -2.36}, {"member": "amorphous SiO₂ with 4.1 OH per nm²", "note": "3d5/2 of Br in HfBr4, bonded to Hf; counted from free HfBr4's Br bonded to Hf; its sort is unchecked against measurements", "r²SCAN": -1.73, "HSE06": -1.74, "PBEsol": -1.73}, {"member": "amorphous HfO₂ with 6.7 OH per nm²", "note": "3d5/2 of Br in HfBr4, bonded to Hf, and to Hf of the surface; counted from free HfBr4's Br bonded to Hf; its sort is unchecked against measurements", "r²SCAN": -2.87, "HSE06": -2.85, "PBEsol": -2.87}], "agreement": {"margin": 0.1, "all methods": {"on_each_member's_sign": {"agree": 3, "disagree": 0}, "on_each_pair's_order": {"agree": 3, "disagree": 0}}, "HSE06 against r²SCAN": {"on_each_member's_sign": {"agree": 3, "disagree": 0}, "on_each_pair's_order": {"agree": 3, "disagree": 0}, "mean_difference": 0.00333, "mean_absolute_difference_as_percent_of_the_mean_size": 0.4, "mean_absolute_difference_in_changes_between_members_as_percent_of_their_mean_size": 2.6}, "PBEsol against r²SCAN": {"on_each_member's_sign": {"agree": 3, "disagree": 0}, "on_each_pair's_order": {"agree": 3, "disagree": 0}, "mean_difference": 0.00333, "mean_absolute_difference_as_percent_of_the_mean_size": 0.1, "mean_absolute_difference_in_changes_between_members_as_percent_of_their_mean_size": 0.9}}}, {"quantity": "shift from the substrate's own line, of a surface atom that the species has changed, in eV", "methods_and_checks": ["Plane-wave PAW DFT in VASP 6.6.1, as the difference of total energies with and without a core hole, corrected on a surface for the hole's periodic images. Each functional takes the same structure, which r²SCAN+rVV10 in our DFT code relaxed, mostly from a learned potential's proposal. Each element's binding energies are tied to one measured line, so the functionals' agreement on their size shows little, and it's their changes between members that test them. The runs have a frozen core, and on our test molecules r²SCAN's 2p shifts of Al, Si, P and S were on average 6 to 7% larger than all-electron PySCF's, by up to 0.6 eV, and some metals' were off by as large a share or more. A small shift whose initial- and final-state parts nearly cancel can be off by a larger one. A member with unlike atoms of an element gives the sort that its note names. Unless the quantity names an element, that atom can be of another element from one member to the next, as the one that binds comes first. Outside metals each face has its own zero, its vacuum level, so a change of binding energy between faces includes that of their potentials, and spectra wouldn't show it as it stands. Members can differ in their site and coverage, and their own records have the known errors."], "members": [{"member": "amorphous Al₂O₃ with 7.2 OH per nm²", "note": "1s of surface O bonded to 3 Al, and to Hf of the species; its sort is unchecked against measurements", "r²SCAN": -0.1, "HSE06": -0.08, "PBEsol": -0.05}, {"member": "amorphous SiO₂ with 4.1 OH per nm²", "note": "1s of surface O bonded to H and Si, and to Hf of the species; its sort is unchecked against measurements", "r²SCAN": 0.9, "HSE06": 0.95, "PBEsol": 0.81}, {"member": "amorphous HfO₂ with 6.7 OH per nm²", "note": "4f7/2 of surface Hf bonded to 6 O, and to Br of the species; its sort is unchecked against measurements", "r²SCAN": 0.49, "HSE06": 0.52, "PBEsol": 0.43}], "agreement": {"margin": 0.1, "all methods": {"on_each_member's_sign": {"agree": 2, "disagree": 0, "too_close_to_tell": 1}, "on_each_pair's_order": {"agree": 3, "disagree": 0}}, "HSE06 against r²SCAN": {"on_each_member's_sign": {"agree": 2, "disagree": 0, "too_close_to_tell": 1}, "on_each_pair's_order": {"agree": 3, "disagree": 0}, "mean_difference": 0.0333, "mean_absolute_difference_as_percent_of_the_mean_size": 6.7, "mean_absolute_difference_in_changes_between_members_as_percent_of_their_mean_size": 3.0}, "PBEsol against r²SCAN": {"on_each_member's_sign": {"agree": 2, "disagree": 0, "too_close_to_tell": 1}, "on_each_pair's_order": {"agree": 3, "disagree": 0}, "mean_difference": -0.0333, "mean_absolute_difference_as_percent_of_the_mean_size": 13.4, "mean_absolute_difference_in_changes_between_members_as_percent_of_their_mean_size": 14.0}}}]}